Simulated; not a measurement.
{"series": "Selective deposition: each precursor, with no inhibitor, on two surfaces. The first is bare Cu(111), and the second is β-Si₃N₄(0001) with 6.0 OH and 6.0 NH per nm²", "what_changes": "the precursor", "about": "These values are gathered from the members' own records, and the series may have further members that aren't given here. A pair of members is compared in the methods that have both. The methods disagree on it if two put it in opposite orders, each by more than any stated margin, and it's otherwise too close to tell if one is within that margin. Signs are counted likewise. A percentage is null where the mean size is within the margin. Agreement between methods doesn't show that they're right.", "quantities": [{"quantity": "log₁₀ of the precursor's uptake on the first surface over that on the second, at 250 °C"}, {"quantity": "the precursor's binding energy on the first clean surface less that on the second, in eV, which is negative where the first binds it more strongly", "methods_and_checks": ["Plane-wave PAW DFT, on periodic slabs. Learned potentials quenched any glass and proposed the poses and paths, and r²SCAN+rVV10 refined the lowest, so it gives the structures, bond lengths and charges. The other functionals' energies are single points on those structures, with hybrids only where the slab has a gap. A lower pose or path may exist, and only a few sorts of first reaction were searched. This method's transition states missed our check against measurements: r²SCAN+rVV10 put 18 of 19, mostly of small molecules on silicon and metals, lower against the gas than experiments do, and was off by 0.38 eV on average (76% of their mean size, or 3.7 decades in a rate at 250 °C), and rev-vdW-DF2 by 0.30 eV (59%). A second check judged r²SCAN+rVV10's mean errors by pass marks that we fixed beforehand. Its measurements are mostly of small molecules, and its desorptions mostly of weakly bound ones, near 200 K. The 55 free-energy barriers to desorption from metals were 22% off, mostly too high, which passes, but is no better than guessing one value for all (rev-vdW-DF2 was 30% off, mostly too low, and misses). Without Au and Ag r²SCAN+rVV10's error is 32%, which would miss. The 31 on bare oxides and graphite were 18% off, which passes (rev-vdW-DF2 was 29% off, and misses). The 20 prefactors of desorption were 1.5 decades off, mostly too high, which only just passes, but is no better than guessing one value for all. The 16 free-energy barriers to a first reaction on metals were 26% off, mostly too low, which misses (rev-vdW-DF2 was 26% off, mostly too low, and misses). The 14 free-energy barriers to a layer's decomposition on metals were 51% off, mostly too high, which misses, and is no better than guessing one value for all (rev-vdW-DF2 was 50% off, and misses). The worst was four times too high, in a perfect layer that left its fragments no free site, and 3 more layers gave no value. The 10 chances that a precursor reacts at a collision were 4.2 decades off, too high in 8, which misses, and is no better than guessing one value for all (rev-vdW-DF2 was 4.0 decades off, too high in 8, and misses). About half of those references are our estimates from the dose that saturates a face, whereas the calculation is for its best site. The 12 chances that H₂ or CH₄ reacts at a collision with a metal were 1.6 decades off, too high in 12, which passes (rev-vdW-DF2 was 1.0 decades off, too high in 10, and passes). The 43 full layers' densities were 27% off, which misses. On metals the outcome was right for 42 of 43 molecules that react on heating, and 18 of 27 that leave whole, which misses. Another 5 of its slowest cases hadn't ended. No rate was checked for a precursor of Mo, Ru or Hf, on a native oxide, or for any precursor on a layer. These are calculated steps on ideal slabs, and no forecast of whether or where a film grows, even where the methods agree. A rule that we built on such steps called 22 of 50 published cases of selective deposition rightly (44%), where always saying “no selectivity” gets 25."], "members": [{"member": "Hf(MeCp)₂Me(OMe) [methoxo(methyl)bis(methylcyclopentadienyl)hafnium]", "r²SCAN+rVV10": -0.08, "rev-vdW-DF2": 0.1, "optB88-vdW": 0.19}, {"member": "Hf(MeCp)₂Me₂ [dimethylbis(methylcyclopentadienyl)hafnium]", "r²SCAN+rVV10": -0.34, "rev-vdW-DF2": -0.19, "optB88-vdW": -0.1}, {"member": "Hf(NEtMe)₄ [tetrakis(ethylmethylamido)hafnium]", "r²SCAN+rVV10": -0.81, "rev-vdW-DF2": -0.32, "optB88-vdW": -0.17}, {"member": "Hf(NO₃)₄ [tetrakis(nitrato)hafnium]", "note": "Its binding on Cu(111) has these doubts. The bound molecule has a bond far longer than in the gas (N–O, by 22%), so it's only loosely called whole. Its binding on hydroxylated Si₃N₄ has these doubts. One of the face's protons moved to, or well towards, another atom under the bound molecule. The binding includes that, and no barrier to it was searched for.", "r²SCAN+rVV10": 0.39, "rev-vdW-DF2": 0.78, "optB88-vdW": 0.85}, {"member": "Hf(OiPr)₄ [tetraisopropoxohafnium]", "r²SCAN+rVV10": -0.28, "rev-vdW-DF2": 0.02, "optB88-vdW": 0.16}, {"member": "Hf(OtBu)₄ [tetrakis(tert-butoxo)hafnium]", "r²SCAN+rVV10": -0.54, "rev-vdW-DF2": -0.03, "optB88-vdW": 0.06}, {"member": "HfCl₄ [hafnium tetrachloride]", "note": "Its binding on hydroxylated Si₃N₄ has these doubts. One of the face's protons moved to, or well towards, another atom under the bound molecule. The binding includes that, and no barrier to it was searched for.", "r²SCAN+rVV10": 0.28, "rev-vdW-DF2": 0.53, "optB88-vdW": 0.73}, {"member": "HfCp(NMe₂)₃ [(cyclopentadienyl)tris(dimethylamido)hafnium]", "note": "Its binding on Cu(111) has these doubts. The bound molecule comes within 2.3 Å of its periodic image, so its energy includes that contact.", "r²SCAN+rVV10": -0.4, "rev-vdW-DF2": 0.06, "optB88-vdW": 0.12}, {"member": "HfCp(OMe)₃ [(cyclopentadienyl)trimethoxohafnium]", "r²SCAN+rVV10": -0.08, "rev-vdW-DF2": 0.2, "optB88-vdW": 0.28}, {"member": "HfCpCl₃ [trichloro(cyclopentadienyl)hafnium]", "note": "Its binding on hydroxylated Si₃N₄ has these doubts. One of the face's protons moved to, or well towards, another atom under the bound molecule. The binding includes that, and no barrier to it was searched for.", "r²SCAN+rVV10": 0.02, "rev-vdW-DF2": 0.32, "optB88-vdW": 0.52}, {"member": "HfCp₂Cl₂ [dichlorobis(cyclopentadienyl)hafnium]", "r²SCAN+rVV10": -0.22, "rev-vdW-DF2": -0.1, "optB88-vdW": -0.05}, {"member": "HfCp₂Me₂ [bis(cyclopentadienyl)dimethylhafnium]", "r²SCAN+rVV10": -0.23, "rev-vdW-DF2": -0.11, "optB88-vdW": -0.06}]}]}